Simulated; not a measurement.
{"formula": "Co3PtAl4", "space_group": "P4/mmm", "property": "orbital make-up of the electronic states", "method": {"name": "r²SCAN, with Löwdin's projections of the states", "program": "our DFT code", "known_error": "In our tests on 61 crystals, our DFT code and VASP agreed within 0.05 eV on a centre and 1 point on a share nine times in ten, but another choice of orbitals often changes a share by 10 to 60% of itself, and typically moves a centre by 0.1 eV, or by 0.3 for an early metal's d and 0.7 for a metal's p."}, "notes": ["Our DFT code projects the states on free atoms' orbitals, made orthogonal by Löwdin's method, and our own script averages over energy, so counts and shares are approximate.", "A shell's centre is the mean energy of the middle 80% of its filled states, over all its element's atoms, and its marks are the means around their 10% and 90% points. Its count includes its share of the bonds, so a formally empty shell has one too.", "Energies are from the Fermi level, and states are counted down to −12 eV, or −17 for Al 3p. A shell may have gaps between its marks, so its centre is a mean and needn't be a level. Weight in a distant band can pull a mark far out, and the centre too.", "Densities of states are of both spins, and are converged to about 5%, except beside narrow peaks and in dips. Those at the Fermi level are averaged over about 0.1 eV, so beside a steep edge they take in its tail.", "The rest of the states lies in shells that aren't named, such as most elements' outer s, or in no orbital, as between the atoms. Most metals' empty p shells aren't projected on, so their neighbours' counts and shares take in part of that weight.", "These states are calculated without spin–orbit coupling, which would split Pt 5d.", "The remaining notes are on the crystal's structure and ground state.", "r²SCAN puts the magnetic metals Cr, Fe and Co too low in energy beside many of their compounds, so one that has been made can seem unstable, most of all where that element is among its competing phases.", "r²SCAN can give a metal moments that are too large, or that the real one lacks, and can choose the wrong order."], "values": {"filled_shells": {"Co 3d": {"electrons_per_atom": 8.0, "centre_eV": -2.1, "lower_mark_eV": -4.1, "upper_mark_eV": -1.0}, "Pt 5d": {"electrons_per_atom": 9.0, "centre_eV": -4.92, "lower_mark_eV": -6.9, "upper_mark_eV": -2.3}, "Al 3p": {"electrons_per_atom": 2.3, "centre_eV": -4.62, "lower_mark_eV": -8.6, "upper_mark_eV": -1.4}}, "states_at_the_fermi_level_per_eV_per_atom": 0.22, "mean_states_per_eV_per_atom_in_ranges_from_the_fermi_level": {"−1.5 to 0 eV": 0.73, "−0.3 to 0 eV": 0.22, "0 to 0.3 eV": 0.23, "0 to 1.5 eV": 0.39}, "shares_at_the_fermi_level_percent": {"Co 3d": 51, "Al 3p": 28, "Pt 5d": 6, "the rest": 15}, "states_at_the_fermi_level_per_eV_per_atom_of_its_element": {"Co 3d": 0.3, "Pt 5d": 0.099, "Al 3p": 0.12}}, "structure": {"cell": {"a": 4.119, "c": 5.796}, "sites": [["Co", "1a", 0, 0, 0], ["Co", "1b", 0, 0, 0.5], ["Co", "1c", 0.5, 0.5, 0], ["Pt", "1d", 0.5, 0.5, 0.5], ["Al", "4i", 0, 0.5, 0.2357]], "relaxed_in": "r²SCAN", "starting_structure": "a calculated one from the Alexandria database"}, "ground_state": {"method": "r²SCAN", "program": "our DFT code", "energy_above_hull_meV_per_atom": 2, "magnetic_order": "ferrimagnetic", "kind_of_order_is_decided_in_this_method": false}, "notes_on_the_results": {"notes": ["Within 1.5 eV of the Fermi level the density of states, per eV and atom and averaged over about 0.1 eV, is highest (1.49) at −1.30 eV. It stays above half of that from −2.83 to −0.93 eV, which reaches beyond those 1.5 eV. Within 1.5 eV of the Fermi level it is lowest (0.22) at −0.15 eV."]}, "run_times": {"this_property": ["Our DFT code, r²SCAN single point with density of states (8 atoms, 486 k-points, 3,072-point k-mesh for the density of states, spin-polarised): 27 s on 16 vCPUs (AMD EPYC)."]}}